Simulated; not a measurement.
{"formula": "MgSc2VO6", "space_group": "P1", "property": "orbital make-up of the electronic states", "method": {"name": "r²SCAN+U (U = 1 eV on V), with Löwdin's projections of the states", "program": "our DFT code", "known_error": "In our tests on eleven compounds of Cr to Ni, VASP's U, which acts on other orbitals than our DFT code's, gave the d states 1 to 9 points more of the valence edge, in one made the lowest empty state another band's, and moved the d states' centre up by up to 0.4 eV and the anion's p down by up to 0.6 in the five where those were compared, while another choice of orbitals often changes a share by 10 to 60% of itself."}, "notes": ["Our DFT code projects the states on free atoms' orbitals, made orthogonal by Löwdin's method, and our own script averages over energy, so counts and shares are approximate.", "A shell's centre is the mean energy of the middle 80% of its filled states, over all its element's atoms, and its marks are the means around their 10% and 90% points. Its count includes its share of the bonds, so a formally empty shell has one too.", "What a shell has below the lowest energy that is counted, as in the 2s bands of N, O and F, is left out, so its count can be short.", "Energies are from the valence-band top, and states are counted down to −12 eV. A shell may have gaps between its marks, so its centre is a mean and needn't be a level. Weight in a distant band can pull a mark far out, and the centre too.", "The U lowers the filled states of the shell that it acts on and raises the empty ones, so these figures depend on its size.", "The shares of the highest filled and the lowest empty state are means over any states that are degenerate with them. Those within 0.3 eV can differ, since a flatter band nearby can outweigh that state.", "The rest of the states lies in shells that aren't named, such as most elements' outer s, or in no orbital, as between the atoms. Most metals' empty p shells aren't projected on, so their neighbours' counts and shares take in part of that weight.", "The d shell of Sc is wide enough to take in part of the neighbours' states, so its weight in the filled states can be too high.", "The remaining notes are on the crystal's structure and ground state.", "r²SCAN+U can choose the wrong magnetic order, or give one to a crystal that really has none.", "A U can give moments to a compound with one d electron that really has none, as it does the metal SrVO₃, and VO₂, whose ions really pair."], "caution": "The crystal's structure or ground state is in some doubt; see the notes after the results.", "structure": {"cell": {"a": 5.155, "b": 5.207, "c": 5.49, "alpha": 90.91, "beta": 117.41, "gamma": 119.74}, "sites": [["Mg", "1a", 0, 0, 0], ["Sc", "1a", 0.5709, 0.2808, 0.8585], ["Sc", "1a", 0.5779, 0.7922, 0.3577], ["V", "1a", 0.9871, 0.4905, 0.48], ["O", "1a", 0.0852, 0.2147, 0.6775], ["O", "1a", 0.0848, 0.3888, 0.1969], ["O", "1a", 0.472, 0.8614, 0.6815], ["O", "1a", 0.4968, 0.106, 0.1851], ["O", "1a", 0.8098, 0.6931, 0.1898], ["O", "1a", 0.8282, 0.5911, 0.6726]], "relaxed_in": "r²SCAN+U (U = 1 eV on V)", "starting_structure": "a calculated one from the Alexandria database"}, "values": {"filled_shells": {"Sc 3d": {"electrons_per_atom": 1.2, "centre_eV": -3.96, "lower_mark_eV": -5.4, "upper_mark_eV": -2.3}, "V 3d": {"electrons_per_atom": 2.9, "centre_eV": -3.58, "lower_mark_eV": -5.5, "upper_mark_eV": -0.1}, "O 2p": {"electrons_per_atom": 5.0, "centre_eV": -3.46, "lower_mark_eV": -5.3, "upper_mark_eV": -1.9}}, "shares_within_0.3_eV_of_the_valence_band_top_percent": {"V 3d": 66, "O 2p": 29, "Sc 3d": 3, "the rest": 3}, "shares_within_0.3_eV_of_the_conduction_band_bottom_percent": {"V 3d": 76, "O 2p": 18, "Sc 3d": 4, "the rest": 2}, "shares_of_the_highest_filled_state_percent": {"V 3d": 65, "O 2p": 31, "Sc 3d": 2, "the rest": 3}, "shares_of_the_lowest_empty_state_percent": {"V 3d": 78, "O 2p": 14, "Sc 3d": 4, "the rest": 4}, "other_spins_edge_below_the_valence_band_top_eV": 1.59, "other_spins_edge_above_the_conduction_band_bottom_eV": 0.72, "top_and_bottom_have_opposite_spins": false}, "ground_state": {"method": "r²SCAN+U", "program": "our DFT code", "energy_above_hull_meV_per_atom": 49, "magnetic_order": "ferromagnetic"}, "notes_on_the_results": {"notes": ["The remaining notes are on the crystal's structure and ground state.", "The electrons with a U may settle in several states, and this is the lowest that a search found in this cell."]}, "run_times": {"this_property": ["Our DFT code, r²SCAN+U single point with density of states (10 atoms, 6×6×6 k-mesh, 2,028-point k-mesh for the density of states, spin-polarised): 1.9 min on 16 vCPUs (AMD EPYC)."]}}